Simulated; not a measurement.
{"fragment": "CCO", "formula": "C2O", "face": "Ru(10-11)", "about": "Part of a network of reactions for the thermal atomic layer deposition of Ru on itself. The slab was cut from the crystal at rev-vdW-DF2's lattice (a = 2.711, c = 4.276 Å), and is 6.5 Å thick, with its lowest 50% of atoms held. In rev-vdW-DF2 its surface energy is 10% above that of the lowest face that was tried, (0001). In rev-vdW-DF2's tests of this slab with Cl, CO and an adatom, a finer k-mesh than the energies' moved an energy of adsorption by up to 0.02 eV (1.0%), a wider cell (where the site was the same) by 0.008 eV (0.4%), and more held layers by 0.09 eV (4.8%), where the percentages are of those energies' mean size.", "method": "Plane-wave PAW DFT. rev-vdW-DF2 made the structures and vibrations, from starts that learned potentials proposed, and r²SCAN+rVV10, optB88-vdW and RPBE are single points on those structures. optB88-vdW is close kin to rev-vdW-DF2, so their agreement shows little, and RPBE has no dispersion, so it binds large fragments too weakly. A star marks what is adsorbed. Each fragment is alone in its cell on a clean face, where a film that grows is crowded and rough. Energies are electronic, with no zero-point energy unless they say so. The slab is Ru56, with its lowest 28 atoms held, in a cell of 0.93 nm² by 22.5 Å, with a dipole correction. Its k-mesh is 2×2 shifted for structures and 3×3 for energies, which are extrapolated from a Gaussian smearing of 0.2 eV. Each energy had a search for lower electronic states. rev-vdW-DF2's also tested for a magnet, and the other methods have spin only where it found one. Free molecules and solids were relaxed in rev-vdW-DF2 too, in cells and meshes of their own, and each method has one cutoff for them and the slab. Atoms count as bonded within 1.22 times the sum of their covalent radii plus 0.1 Å, and hollows of different stacking aren't told apart. Wavenumbers are with the slab held still, so by the reduced mass the stretch of a bond to one of its atoms is too low, by up to about half where that atom is much the lighter.", "search": "The learned potential PET-MAD relaxed 112 starts, which were made by docking it at random sites. It then tried 64 changes to the lowest. Another learned potential relaxed 144 more starts. DFT relaxed 5 of the proposed structures.", "known_errors": ["Against 9 binding energies of H, O and small molecules on Ru, Rh and Ir, derived from measurements, the mean absolute error was 0.33 eV (29% of the mean size) in rev-vdW-DF2, 0.49 (43%) in r²SCAN+rVV10, 0.33 (29%) in optB88-vdW and 0.29 (25%) in RPBE. In rev-vdW-DF2, all of them were too strong. RPBE's error is mostly that of NH₃ and two alkanes, which it binds too weakly or not at all. In rev-vdW-DF2, 7 differences between them of over 0.2 eV (0.61 on average) were 25% off, and 100% had the right sign. So rev-vdW-DF2 missed our pass mark (0.2 eV and 25%, with differences under 50% off and 85% right in sign). Trends between faces are barely tested. No measured case had a halogen, a precursor or a large ligand, or was on Mo or a compound.", "No measured case had B, Si, P, a bare cluster or a C–C scission, and the error in an energy of formation grows with each atom.", "A random 75 early fragments were searched again, about three times as hard and from another seed. In rev-vdW-DF2 that found a state over 0.1 eV lower (3% of a mean formation energy) in 6 of them, by at most 0.8 eV. The larger ones among them had had about 50 to 65 starts on PET-MAD, where later ones have 112."], "formation_energy_eV": {"reaction": "2 CH4(g) + H2O(g) → CCO* + 5 H2(g)", "rev-vdW-DF2": 2.05, "r²SCAN+rVV10": 2.36, "optB88-vdW": 2.05, "RPBE": 2.76, "range": "0.71 eV, 31% of their mean size (0.31 eV without RPBE)", "signs": "agree"}, "in_rev-vdW-DF2": {"bonded": "C to 4 Ru", "bonds_to_the_slab_Å": {"C1–Ru(s)": [2.16, 2.17, 2.18, 2.18]}, "own_bonds_Å": {"C1–C2": 1.34, "C2–O3": 1.16}, "bader_charge_e": -0.56, "bader_charges_e": {"C1": -0.38, "C2": 0.87, "O3": -1.05}, "work_function_eV": {"clean": 5.2, "with_it": 5.27}, "d_band_centre_of_the_bonded_atoms_when_clean_eV": -1.38, "largest_move_of_a_slab_atom_Å": 0.06, "wavenumbers_cm-1": "43 44 253 340 348 550 554 1144 2067", "poses_and_their_eV_above_it_on_the_structures_mesh": [["C to 4 Ru", 0.0], ["C to 3 Ru", 0.25]], "structure_Å": "C1 0.00 0.00 0.92; C2 0.19 -0.01 2.25; O3 0.35 -0.02 3.40; Ru(s) 1.27 1.34 -0.25; Ru(s) 1.27 -1.33 -0.25; Ru(s) -1.40 1.40 0.04; Ru(s) -1.40 -1.40 0.04"}, "run_times": ["a search for a fragment's poses with the learned potential PET-MAD (59 atoms): 428 s on 16 vCPUs (Intel Xeon).", "relaxations with a learned potential, and not DFT (59 atoms): 24 s on one shared H100.", "rev-vdW-DF2 relaxation of a slab, 6 runs (56 to 59 atoms): 27 to 227 s each on 16 vCPUs (AMD EPYC, Intel Xeon).", "rev-vdW-DF2 single point on a slab, with a search for lower electronic states, 3 runs (56 to 59 atoms): 19 to 218 s each on 16 vCPUs (AMD EPYC).", "r²SCAN+rVV10 single point on a slab, with a search for lower electronic states, 2 runs (56 to 59 atoms): 134 to 273 s each on 16 vCPUs (AMD EPYC, Intel Xeon).", "optB88-vdW single point on a slab, with a search for lower electronic states, 2 runs (56 to 59 atoms): 42 to 45 s each on 16 vCPUs (AMD EPYC).", "RPBE single point on a slab, with a search for lower electronic states, 2 runs (56 to 59 atoms): 64 to 65 s each on 16 vCPUs (Intel Xeon).", "rev-vdW-DF2 force constants of an adsorbate by finite differences in the DFT code (59 atoms): 221 s on 16 vCPUs (AMD EPYC)."]}